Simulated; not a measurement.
{"material": "amorphous Al₀.₅Ge₀.₅O₁.₅N₀.₁₇ on GaN", "family": "amorphous insulators on GaN and silicon carbide", "design": {"channel": "GaN", "host": "Al", "guest": "Ge", "share": 0.5, "nitrogen": 0.1}, "what": "one periodic stack of amorphous Al₀.₅Ge₀.₅O₁.₅N₀.₁₇ and GaN(0001), with two interfaces", "formula": "Al24Ga120Ge24H18N130O78", "method": "Quenched from the melt with the learned potential PET-MAD, and partly relaxed in r²SCAN with the channel's inner planes held. The barriers use this stack's line-up, HSE06 edges for the channel, and dielectric-dependent PBE0 edges for the vibrating glass. The channel is two mirrored halves, whose backs are capped with hydrogen and face each other across a gap.", "check_against_measurements": {"summary": "Barriers for holes were compared with 18 photoemission values from three groups, mostly of simple oxides on GaN. A change of insulator within one group's values was 0.63 eV off, against 1.03 eV for predicting no change, but among the metal oxides alone it was hardly better than predicting no change. Barriers for electrons failed the same check (1.6 eV off, no better than no change), and oxynitrides, the interface's own dipole and the other properties are unchecked.", "properties": {"barrier for holes": {"bar": "missed, with an error in a change of 0.63 eV, where 0.5 was allowed and predicting no change gives 1.03", "least_change_taken_as_resolved": "0.65 eV"}}, "failed": {"barrier for electrons": "an error in a change of 1.63 eV, against a bar of 0.50 and 1.60 for predicting no change"}}, "known_limit": "Against 12 measured cases on GaN and SiC, ten of this method's conduction edges were within about 0.8 eV, as often high as low. MgO's was about 3 eV too low, and that of an oxide of Al and Ti 1.5 eV too high. So a change in the barrier for electrons between insulators was no better than predicting none.", "caveats": ["By our own rule, a cell is partly crystallised if its cations' strongest Bragg peak is over half a perfect crystal's. Glassy ones have 0.15 to 0.4 of it, and some lie between.", "The hybrid's gaps of these glasses can miss those of real films by about 2 eV either way. Silica's is 9.9 eV against a measured 8.9 (Afanas'ev and Stesmans, 2000), and MgO's barriers on GaN are 2.3 eV for holes and 0.1 for electrons, against a measured 1.2 and 2.8 (Supardan and colleagues, 2019)."], "against_photoemission": "This very pair wasn't compared. In the check's Al₂O₃ on GaN, the insulator's conduction edge over the channel's valence edge is 0.13 eV above the median of 3 series of measurements (whose values span 0.8 eV), and the barrier for holes is within 0.1 eV of the median of 2 series of measurements (whose values span 0.8 eV). In the check's Al₀.₆₄Ti₀.₃₆O₁.₆₈ on GaN, the insulator's conduction edge over the channel's valence edge is 1.55 eV above one group's measured value, and the barrier for holes is 0.66 eV above one group's measured value. Nitrogen moves the valence edge, and this design may miss by another amount.", "quench_ps": 14.4, "partly_crystallised": false, "strongest_bragg_peak_of_the_cations": 0.258, "barriers_ev": {"electrons": 1.64, "holes": 1.212}, "r2scan_gap_at_one_k_point_ev": 1.731, "largest_force_left_ev_angstrom": 0.085, "structure_from_learned_potential": {"lattice_angstrom": [[9.567, 5.524, 0.0], [-9.567, 5.524, 0.0], [0.0, 0.0, 47.089]], "sites_fractional": [["Ga", 0.0064, 0.5039, 0.5942], ["Ga", 0.1752, 0.8419, 0.5963], ["Ga", 0.0011, 0.0013, 0.5958], ["Ga", 0.1752, 0.3329, 0.599], ["Ga", 0.3373, 0.6697, 0.5931], ["Ga", 0.3318, 0.1666, 0.5943], ["Ga", 0.5034, 0.5085, 0.5968], ["Ga", 0.673, 0.8349, 0.5936], ["Ga", 0.5008, 0.001, 0.5912], ["Ga", 0.6718, 0.3341, 0.5947], ["Ga", 0.8346, 0.6624, 0.5983], ["Ga", 0.8328, 0.1669, 0.5986], ["N", 0.1712, 0.6725, 0.5814], ["N", 0.3348, 0.0026, 0.5797], ["N", 0.1648, 0.1653, 0.5814], ["N", 0.3346, 0.5007, 0.5819], ["N", 0.506, 0.8348, 0.5809], ["N", 0.5032, 0.3382, 0.5843], ["N", 0.6717, 0.6671, 0.5822], ["N", 0.837, 0.0043, 0.5823], ["N", 0.6719, 0.1686, 0.5811], ["N", 0.8372, 0.4995, 0.5813], ["N", 0.0016, 0.833, 0.5843], ["N", 0.0042, 0.332, 0.5848], ["Ga", 0.167, 0.6678, 0.5403], ["Ga", 0.3324, 0.9998, 0.5395], ["Ga", 0.1658, 0.1667, 0.5407], ["Ga", 0.3328, 0.4988, 0.5408], ["Ga", 0.5008, 0.8331, 0.5397], ["Ga", 0.5005, 0.3342, 0.5413], ["Ga", 0.6675, 0.666, 0.5409], ["Ga", 0.8344, 0.0015, 0.5408], ["Ga", 0.6688, 0.1677, 0.5402], ["Ga", 0.834, 0.5005, 0.5405], ["Ga", 1.0, 0.833, 0.5417], ["Ga", 0.0008, 0.3322, 0.5421], ["N", 0.0, 0.5, 0.5271], ["N", 0.1667, 0.8333, 0.5271], ["N", 0.0, 0.0, 0.5271], ["N", 0.1667, 0.3333, 0.5271], ["N", 0.3333, 0.6667, 0.5271], ["N", 0.3333, 0.1667, 0.5271], ["N", 0.5, 0.5, 0.5271], ["N", 0.6667, 0.8333, 0.5271], ["N", 0.5, 0.0, 0.5271], ["N", 0.6667, 0.3333, 0.5271], ["N", 0.8333, 0.6667, 0.5271], ["N", 0.8333, 0.1667, 0.5271], ["Ga", 0.0, 0.5, 0.4855], ["Ga", 0.1667, 0.8333, 0.4855], ["Ga", 0.0, 0.0, 0.4855], ["Ga", 0.1667, 0.3333, 0.4855], ["Ga", 0.3333, 0.6667, 0.4855], ["Ga", 0.3333, 0.1667, 0.4855], ["Ga", 0.5, 0.5, 0.4855], ["Ga", 0.6667, 0.8333, 0.4855], ["Ga", 0.5, 0.0, 0.4855], ["Ga", 0.6667, 0.3333, 0.4855], ["Ga", 0.8333, 0.6667, 0.4855], ["Ga", 0.8333, 0.1667, 0.4855], ["N", 0.1667, 0.6667, 0.4719], ["N", 0.3333, 1.0, 0.4719], ["N", 0.1667, 0.1667, 0.4719], ["N", 0.3333, 0.5, 0.4719], ["N", 0.5, 0.8333, 0.4719], ["N", 0.5, 0.3333, 0.4719], ["N", 0.6667, 0.6667, 0.4719], ["N", 0.8333, 1.0, 0.4719], ["N", 0.6667, 0.1667, 0.4719], ["N", 0.8333, 0.5, 0.4719], ["N", 0.0, 0.8333, 0.4719], ["N", 1.0, 0.3333, 0.4719], ["Ga", 0.1667, 0.6667, 0.4304], ["Ga", 0.3333, 1.0, 0.4304], ["Ga", 0.1667, 0.1667, 0.4304], ["Ga", 0.3333, 0.5, 0.4304], ["Ga", 0.5, 0.8333, 0.4304], ["Ga", 0.5, 0.3333, 0.4304], ["Ga", 0.6667, 0.6667, 0.4304], ["Ga", 0.8333, 1.0, 0.4304], ["Ga", 0.6667, 0.1667, 0.4304], ["Ga", 0.8333, 0.5, 0.4304], ["Ga", 0.0, 0.8333, 0.4304], ["Ga", 1.0, 0.3333, 0.4304], ["N", 0.0, 0.5, 0.4168], ["N", 0.1667, 0.8333, 0.4168], ["N", 0.0, 0.0, 0.4168], ["N", 0.1667, 0.3333, 0.4168], ["N", 0.3333, 0.6667, 0.4168], ["N", 0.3333, 0.1667, 0.4168], ["N", 0.5, 0.5, 0.4168], ["N", 0.6667, 0.8333, 0.4168], ["N", 0.5, 0.0, 0.4168], ["N", 0.6667, 0.3333, 0.4168], ["N", 0.8333, 0.6667, 0.4168], ["N", 0.8333, 0.1667, 0.4168], ["Ga", 0.0, 0.5, 0.3752], ["Ga", 0.1667, 0.8333, 0.3752], ["Ga", 0.0, 0.0, 0.3752], ["Ga", 0.1667, 0.3333, 0.3752], ["Ga", 0.3333, 0.6667, 0.3752], ["Ga", 0.3333, 0.1667, 0.3752], ["Ga", 0.5, 0.5, 0.3752], ["Ga", 0.6667, 0.8333, 0.3752], ["Ga", 0.5, 0.0, 0.3752], ["Ga", 0.6667, 0.3333, 0.3752], ["Ga", 0.8333, 0.6667, 0.3752], ["Ga", 0.8333, 0.1667, 0.3752], ["N", 0.1667, 0.6667, 0.3616], ["N", 0.3333, 1.0, 0.3616], ["N", 0.1667, 0.1667, 0.3616], ["N", 0.3333, 0.5, 0.3616], ["N", 0.5, 0.8333, 0.3616], ["N", 0.5, 0.3333, 0.3616], ["N", 0.6667, 0.6667, 0.3616], ["N", 0.8333, 1.0, 0.3616], ["N", 0.6667, 0.1667, 0.3616], ["N", 0.8333, 0.5, 0.3616], ["N", 0.0, 0.8333, 0.3616], ["N", 1.0, 0.3333, 0.3616], ["H", 0.3333, 1.0, 0.34], ["H", 0.1667, 0.1667, 0.34], ["H", 0.3333, 0.5, 0.34], ["H", 0.5, 0.8333, 0.34], ["H", 0.6667, 0.6667, 0.34], ["H", 0.6667, 0.1667, 0.34], ["H", 0.8333, 0.5, 0.34], ["H", 0.0, 0.8333, 0.34], ["H", 1.0, 0.3333, 0.34], ["Ga", 0.0023, 0.5007, 0.0032], ["Ga", 0.168, 0.8317, 0.0036], ["Ga", 0.9955, 0.9983, 0.0019], ["Ga", 0.1653, 0.3309, 0.0025], ["Ga", 0.3436, 0.6624, 0.0009], ["Ga", 0.3282, 0.1698, 0.0031], ["Ga", 0.4993, 0.5146, 0.9942], ["Ga", 0.6661, 0.8391, 0.9957], ["Ga", 0.4948, 0.0064, 0.0009], ["Ga", 0.6611, 0.3382, 0.9961], ["Ga", 0.8279, 0.6602, 0.9969], ["Ga", 0.8307, 0.1676, 0.0037], ["N", 0.1727, 0.6646, 0.0139], ["N", 0.3285, 0.0014, 0.0154], ["N", 0.1592, 0.1618, 0.0158], ["N", 0.3315, 0.4925, 0.0154], ["N", 0.5022, 0.842, 0.0127], ["N", 0.4976, 0.335, 0.0125], ["N", 0.6704, 0.6757, 0.0114], ["N", 0.8298, 0.9999, 0.014], ["N", 0.6635, 0.1722, 0.0132], ["N", 0.8306, 0.4983, 0.0125], ["N", 0.9951, 0.8279, 0.0125], ["N", 0.9983, 0.3337, 0.0149], ["Ga", 0.1686, 0.6661, 0.0557], ["Ga", 0.3335, 0.0008, 0.0562], ["Ga", 0.1659, 0.1661, 0.0563], ["Ga", 0.3346, 0.4989, 0.0556], ["Ga", 0.5016, 0.8349, 0.0544], ["Ga", 0.5008, 0.3352, 0.054], ["Ga", 0.6665, 0.6677, 0.0533], ["Ga", 0.8317, 0.9985, 0.0553], ["Ga", 0.6654, 0.1683, 0.0549], ["Ga", 0.8312, 0.4994, 0.0546], ["Ga", 0.9979, 0.8318, 0.0549], ["Ga", 0.0005, 0.3333, 0.0561], ["N", 0.0, 0.5, 0.0687], ["N", 0.1667, 0.8333, 0.0687], ["N", 0.0, 0.0, 0.0687], ["N", 0.1667, 0.3333, 0.0687], ["N", 0.3333, 0.6667, 0.0687], ["N", 0.3333, 0.1667, 0.0687], ["N", 0.5, 0.5, 0.0687], ["N", 0.6667, 0.8333, 0.0687], ["N", 0.5, 0.0, 0.0687], ["N", 0.6667, 0.3333, 0.0687], ["N", 0.8333, 0.6667, 0.0687], ["N", 0.8333, 0.1667, 0.0687], ["Ga", 0.0, 0.5, 0.1103], ["Ga", 0.1667, 0.8333, 0.1103], ["Ga", 0.0, 0.0, 0.1103], ["Ga", 0.1667, 0.3333, 0.1103], ["Ga", 0.3333, 0.6667, 0.1103], ["Ga", 0.3333, 0.1667, 0.1103], ["Ga", 0.5, 0.5, 0.1103], ["Ga", 0.6667, 0.8333, 0.1103], ["Ga", 0.5, 0.0, 0.1103], ["Ga", 0.6667, 0.3333, 0.1103], ["Ga", 0.8333, 0.6667, 0.1103], ["Ga", 0.8333, 0.1667, 0.1103], ["N", 0.1667, 0.6667, 0.1239], ["N", 0.3333, 1.0, 0.1239], ["N", 0.1667, 0.1667, 0.1239], ["N", 0.3333, 0.5, 0.1239], ["N", 0.5, 0.8333, 0.1239], ["N", 0.5, 0.3333, 0.1239], ["N", 0.6667, 0.6667, 0.1239], ["N", 0.8333, 1.0, 0.1239], ["N", 0.6667, 0.1667, 0.1239], ["N", 0.8333, 0.5, 0.1239], ["N", 0.0, 0.8333, 0.1239], ["N", 1.0, 0.3333, 0.1239], ["Ga", 0.1667, 0.6667, 0.1655], ["Ga", 0.3333, 1.0, 0.1655], ["Ga", 0.1667, 0.1667, 0.1655], ["Ga", 0.3333, 0.5, 0.1655], ["Ga", 0.5, 0.8333, 0.1655], ["Ga", 0.5, 0.3333, 0.1655], ["Ga", 0.6667, 0.6667, 0.1655], ["Ga", 0.8333, 1.0, 0.1655], ["Ga", 0.6667, 0.1667, 0.1655], ["Ga", 0.8333, 0.5, 0.1655], ["Ga", 0.0, 0.8333, 0.1655], ["Ga", 1.0, 0.3333, 0.1655], ["N", 0.0, 0.5, 0.1791], ["N", 0.1667, 0.8333, 0.1791], ["N", 0.0, 0.0, 0.1791], ["N", 0.1667, 0.3333, 0.1791], ["N", 0.3333, 0.6667, 0.1791], ["N", 0.3333, 0.1667, 0.1791], ["N", 0.5, 0.5, 0.1791], ["N", 0.6667, 0.8333, 0.1791], ["N", 0.5, 0.0, 0.1791], ["N", 0.6667, 0.3333, 0.1791], ["N", 0.8333, 0.6667, 0.1791], ["N", 0.8333, 0.1667, 0.1791], ["Ga", 0.0, 0.5, 0.2206], ["Ga", 0.1667, 0.8333, 0.2206], ["Ga", 0.0, 0.0, 0.2206], ["Ga", 0.1667, 0.3333, 0.2206], ["Ga", 0.3333, 0.6667, 0.2206], ["Ga", 0.3333, 0.1667, 0.2206], ["Ga", 0.5, 0.5, 0.2206], ["Ga", 0.6667, 0.8333, 0.2206], ["Ga", 0.5, 0.0, 0.2206], ["Ga", 0.6667, 0.3333, 0.2206], ["Ga", 0.8333, 0.6667, 0.2206], ["Ga", 0.8333, 0.1667, 0.2206], ["N", 0.1667, 0.6667, 0.2342], ["N", 0.3333, 1.0, 0.2342], ["N", 0.1667, 0.1667, 0.2342], ["N", 0.3333, 0.5, 0.2342], ["N", 0.5, 0.8333, 0.2342], ["N", 0.5, 0.3333, 0.2342], ["N", 0.6667, 0.6667, 0.2342], ["N", 0.8333, 1.0, 0.2342], ["N", 0.6667, 0.1667, 0.2342], ["N", 0.8333, 0.5, 0.2342], ["N", 0.0, 0.8333, 0.2342], ["N", 1.0, 0.3333, 0.2342], ["H", 0.3333, 1.0, 0.2559], ["H", 0.1667, 0.1667, 0.2559], ["H", 0.3333, 0.5, 0.2559], ["H", 0.5, 0.8333, 0.2559], ["H", 0.6667, 0.6667, 0.2559], ["H", 0.6667, 0.1667, 0.2559], ["H", 0.8333, 0.5, 0.2559], ["H", 0.0, 0.8333, 0.2559], ["H", 1.0, 0.3333, 0.2559], ["Al", 0.5079, 0.7333, 0.9394], ["Ge", 0.5624, 0.8683, 0.7936], ["O", 0.0343, 0.3094, 0.8662], ["O", 0.3964, 0.0335, 0.8144], ["O", 0.1273, 0.4272, 0.7161], ["O", 0.8306, 0.1832, 0.9636], ["Al", 0.0524, 0.9514, 0.8428], ["Al", 0.0032, 0.2246, 0.8987], ["O", 0.1456, 0.7993, 0.7825], ["Al", 0.7016, 0.4955, 0.9386], ["Al", 0.3345, 0.275, 0.7653], ["O", 0.9403, 0.3296, 0.9147], ["Ge", 0.5985, 0.3581, 0.8681], ["Al", 0.8518, 0.4908, 0.6485], ["O", 0.0239, 0.5411, 0.6333], ["O", 0.1806, 0.2861, 0.7691], ["N", 0.7034, 0.3319, 0.9509], ["O", 0.2153, 0.8478, 0.6353], ["O", 0.9261, 0.1503, 0.7329], ["Ge", 0.6066, 0.0675, 0.8782], ["O", 0.5181, 0.1177, 0.6759], ["O", 0.3135, 0.9478, 0.7352], ["Ge", 0.7969, 0.1429, 0.8199], ["Ge", 0.8183, 0.9845, 0.6514], ["Al", 0.6549, 0.8596, 0.7081], ["O", 0.9288, 0.5803, 0.7871], ["O", 0.3587, 0.2201, 0.7295], ["O", 0.6798, 0.8312, 0.6336], ["Al", 0.3356, 0.0728, 0.8823], ["N", 0.795, 0.1298, 0.6401], ["Ge", 0.3737, 0.8952, 0.8369], ["Ge", 0.1478, 0.1677, 0.9468], ["N", 0.41, 0.9436, 0.8747], ["Ge", 0.8761, 0.3463, 0.9458], ["Ge", 0.5834, 0.6292, 0.756], ["O", 0.6691, 0.6037, 0.7876], ["O", 0.1845, 0.8214, 0.9643], ["O", 0.8697, 0.0529, 0.9147], ["O", 0.672, 0.3582, 0.7784], ["Al", 0.8586, 0.9066, 0.9351], ["O", 0.1455, 0.2098, 0.9118], ["Ge", 0.9952, 0.0713, 0.7107], ["N", 0.7183, 0.0399, 0.854], ["O", 0.902, 0.8132, 0.7681], ["N", 0.2127, 0.3061, 0.6365], ["O", 0.6671, 0.4568, 0.7189], ["Al", 0.2871, 0.7451, 0.8958], ["Al", 0.1664, 0.1293, 0.655], ["O", 0.6775, 0.4636, 0.8376], ["O", 0.6594, 0.719, 0.8614], ["Ge", 0.9929, 0.3274, 0.7392], ["O", 0.6849, 0.0449, 0.7916], ["Al", 0.2502, 0.0489, 0.7162], ["O", 0.554, 0.8276, 0.6786], ["Ge", 0.0988, 0.3057, 0.7982], ["O", 0.4644, 0.0445, 0.9633], ["Al", 0.1863, 0.6832, 0.6463], ["O", 0.4017, 0.1097, 0.9174], ["O", 0.8723, 0.6392, 0.9562], ["Ge", 0.0515, 0.6859, 0.8151], ["O", 0.9547, 0.7813, 0.8251], ["O", 0.2413, 0.6054, 0.8739], ["O", 0.3576, 0.5617, 0.6787], ["O", 0.4561, 0.4608, 0.7454], ["O", 0.2381, 0.0343, 0.679], ["Ge", 0.7523, 0.8928, 0.8503], ["O", 0.9656, 0.6442, 0.7279], ["O", 0.9585, 0.1528, 0.8127], ["O", 0.0756, 0.9908, 0.7266], ["O", 0.1559, 0.3101, 0.9642], ["Al", 0.3526, 0.0225, 0.6531], ["O", 0.1974, 0.444, 0.8213], ["N", 0.4235, 0.3427, 0.8014], ["O", 0.8275, 0.9581, 0.6898], ["Al", 0.3074, 0.9613, 0.7777], ["O", 0.9239, 0.9656, 0.8606], ["Ge", 0.0422, 0.8419, 0.902], ["O", 0.1053, 0.7192, 0.9105], ["O", 0.0934, 0.1762, 0.6835], ["O", 0.5919, 0.4899, 0.9647], ["Al", 0.7448, 0.0451, 0.9387], ["O", 0.4349, 0.3624, 0.6795], ["Al", 0.9883, 0.7256, 0.7601], ["Ge", 0.1196, 0.4758, 0.8515], ["Al", 0.8432, 0.3907, 0.7833], ["Al", 0.4959, 0.7108, 0.6515], ["O", 0.0036, 0.3697, 0.7762], ["Al", 0.2897, 0.9963, 0.9474], ["Ge", 0.2463, 0.5898, 0.7022], ["O", 0.5154, 0.7186, 0.7744], ["O", 0.7358, 0.8558, 0.8133], ["Ge", 0.6877, 0.6565, 0.8934], ["O", 0.6648, 0.7278, 0.7265], ["O", 0.9833, 0.0097, 0.6368], ["O", 0.9892, 0.0136, 0.9616], ["O", 0.2873, 0.1049, 0.7785], ["N", 0.8625, 0.7834, 0.9093], ["O", 0.7117, 0.3231, 0.6337], ["O", 0.5633, 0.658, 0.9149], ["Al", 0.5608, 0.1624, 0.9352], ["O", 0.3864, 0.7745, 0.9255], ["O", 0.2797, 0.1402, 0.9641], ["Ge", 0.3488, 0.1805, 0.8208], ["O", 0.4697, 0.8179, 0.8261], ["O", 0.8159, 0.6147, 0.6352], ["O", 0.3421, 0.6895, 0.6325], ["O", 0.8109, 0.3016, 0.8165], ["O", 0.3428, 0.6954, 0.7301], ["O", 0.1372, 0.9647, 0.9277], ["Ge", 0.8326, 0.4842, 0.7162], ["Ge", 0.3549, 0.423, 0.6574], ["N", 0.6688, 0.4847, 0.8985], ["O", 0.2961, 0.1193, 0.6315], ["Ge", 0.4267, 0.8755, 0.7363], ["O", 0.0137, 0.5059, 0.9617], ["O", 0.8618, 0.4433, 0.6826], ["O", 0.4938, 0.557, 0.6354], ["O", 0.4365, 0.6362, 0.9706], ["O", 0.6012, 0.9568, 0.7287], ["N", 0.6906, 0.8749, 0.9547], ["O", 0.8512, 0.3638, 0.7401], ["O", 0.4936, 0.0249, 0.6293], ["O", 0.6635, 0.2461, 0.8805], ["O", 0.1506, 0.9457, 0.8735], ["Ge", 0.6432, 0.1484, 0.6502], ["Al", 0.8196, 0.7665, 0.7996], ["O", 0.1719, 0.1019, 0.8275], ["Ge", 0.6075, 0.428, 0.8025], ["N", 0.4199, 0.2218, 0.8588], ["Al", 0.0466, 0.6732, 0.9474], ["O", 0.6288, 0.0659, 0.9171], ["O", 0.1949, 0.7921, 0.8381], ["Al", 0.4897, 0.3772, 0.7145], ["O", 0.013, 0.5379, 0.8365], ["O", 0.1836, 0.6768, 0.6827], ["O", 0.4267, 0.8927, 0.7741]]}, "structure_after_r2scan": {"lattice_angstrom": [[9.567, 5.524, 0.0], [-9.567, 5.524, 0.0], [0.0, 0.0, 47.089]], "sites_fractional": [["Ga", 0.0055, 0.5028, 0.5942], ["Ga", 0.1746, 0.8409, 0.5962], ["Ga", 0.0002, 0.0005, 0.5959], ["Ga", 0.1742, 0.3316, 0.5989], ["Ga", 0.3365, 0.6687, 0.5932], ["Ga", 0.3306, 0.1654, 0.5943], ["Ga", 0.5024, 0.5075, 0.5968], ["Ga", 0.672, 0.8338, 0.5938], ["Ga", 0.5, 0.0009, 0.5913], ["Ga", 0.6711, 0.3334, 0.5948], ["Ga", 0.8339, 0.6617, 0.5983], ["Ga", 0.8312, 0.1655, 0.5986], ["N", 0.1706, 0.6715, 0.5814], ["N", 0.334, 0.0018, 0.5797], ["N", 0.1639, 0.1644, 0.5813], ["N", 0.3341, 0.5001, 0.5819], ["N", 0.5052, 0.8345, 0.5811], ["N", 0.5024, 0.3373, 0.5843], ["N", 0.6709, 0.6664, 0.5822], ["N", 0.836, 0.0033, 0.5823], ["N", 0.6713, 0.1683, 0.581], ["N", 0.8365, 0.4988, 0.5814], ["N", 0.0011, 0.8325, 0.5842], ["N", 0.003, 0.3311, 0.5847], ["Ga", 0.167, 0.6678, 0.5403], ["Ga", 0.3323, 0.9998, 0.5395], ["Ga", 0.1657, 0.1665, 0.5407], ["Ga", 0.3327, 0.4988, 0.5408], ["Ga", 0.5008, 0.8332, 0.5399], ["Ga", 0.5004, 0.3342, 0.5414], ["Ga", 0.6675, 0.6659, 0.5409], ["Ga", 0.8343, 0.0015, 0.5408], ["Ga", 0.6687, 0.1677, 0.5402], ["Ga", 0.8339, 0.5004, 0.5406], ["Ga", 0.9999, 0.8329, 0.5418], ["Ga", 0.0006, 0.3321, 0.5421], ["N", 0.0, 0.5, 0.5271], ["N", 0.1667, 0.8333, 0.5271], ["N", 0.0, 0.0, 0.5271], ["N", 0.1667, 0.3333, 0.5271], ["N", 0.3333, 0.6667, 0.5271], ["N", 0.3333, 0.1667, 0.5271], ["N", 0.5, 0.5, 0.5271], ["N", 0.6667, 0.8333, 0.5271], ["N", 0.5, 0.0, 0.5271], ["N", 0.6667, 0.3333, 0.5271], ["N", 0.8333, 0.6667, 0.5271], ["N", 0.8333, 0.1667, 0.5271], ["Ga", 0.0, 0.5, 0.4855], ["Ga", 0.1667, 0.8333, 0.4855], ["Ga", 0.0, 0.0, 0.4855], ["Ga", 0.1667, 0.3333, 0.4855], ["Ga", 0.3333, 0.6667, 0.4855], ["Ga", 0.3333, 0.1667, 0.4855], ["Ga", 0.5, 0.5, 0.4855], ["Ga", 0.6667, 0.8333, 0.4855], ["Ga", 0.5, 0.0, 0.4855], ["Ga", 0.6667, 0.3333, 0.4855], ["Ga", 0.8333, 0.6667, 0.4855], ["Ga", 0.8333, 0.1667, 0.4855], ["N", 0.1667, 0.6667, 0.4719], ["N", 0.3333, 1.0, 0.4719], ["N", 0.1667, 0.1667, 0.4719], ["N", 0.3333, 0.5, 0.4719], ["N", 0.5, 0.8333, 0.4719], ["N", 0.5, 0.3333, 0.4719], ["N", 0.6667, 0.6667, 0.4719], ["N", 0.8333, 1.0, 0.4719], ["N", 0.6667, 0.1667, 0.4719], ["N", 0.8333, 0.5, 0.4719], ["N", 0.0, 0.8333, 0.4719], ["N", 1.0, 0.3333, 0.4719], ["Ga", 0.1667, 0.6667, 0.4304], ["Ga", 0.3333, 1.0, 0.4304], ["Ga", 0.1667, 0.1667, 0.4304], ["Ga", 0.3333, 0.5, 0.4304], ["Ga", 0.5, 0.8333, 0.4304], ["Ga", 0.5, 0.3333, 0.4304], ["Ga", 0.6667, 0.6667, 0.4304], ["Ga", 0.8333, 1.0, 0.4304], ["Ga", 0.6667, 0.1667, 0.4304], ["Ga", 0.8333, 0.5, 0.4304], ["Ga", 0.0, 0.8333, 0.4304], ["Ga", 1.0, 0.3333, 0.4304], ["N", 0.0, 0.5, 0.4168], ["N", 0.1667, 0.8333, 0.4168], ["N", 0.0, 0.0, 0.4168], ["N", 0.1667, 0.3333, 0.4168], ["N", 0.3333, 0.6667, 0.4168], ["N", 0.3333, 0.1667, 0.4168], ["N", 0.5, 0.5, 0.4168], ["N", 0.6667, 0.8333, 0.4168], ["N", 0.5, 0.0, 0.4168], ["N", 0.6667, 0.3333, 0.4168], ["N", 0.8333, 0.6667, 0.4168], ["N", 0.8333, 0.1667, 0.4168], ["Ga", 0.0, 0.5, 0.3752], ["Ga", 0.1667, 0.8333, 0.3752], ["Ga", 0.0, 0.0, 0.3752], ["Ga", 0.1667, 0.3333, 0.3752], ["Ga", 0.3333, 0.6667, 0.3752], ["Ga", 0.3333, 0.1667, 0.3752], ["Ga", 0.5, 0.5, 0.3752], ["Ga", 0.6667, 0.8333, 0.3752], ["Ga", 0.5, 0.0, 0.3752], ["Ga", 0.6667, 0.3333, 0.3752], ["Ga", 0.8333, 0.6667, 0.3752], ["Ga", 0.8333, 0.1667, 0.3752], ["N", 0.1667, 0.6667, 0.3616], ["N", 0.3333, 1.0, 0.3616], ["N", 0.1667, 0.1667, 0.3616], ["N", 0.3333, 0.5, 0.3616], ["N", 0.5, 0.8333, 0.3616], ["N", 0.5, 0.3333, 0.3616], ["N", 0.6667, 0.6667, 0.3616], ["N", 0.8333, 1.0, 0.3616], ["N", 0.6667, 0.1667, 0.3616], ["N", 0.8333, 0.5, 0.3616], ["N", 0.0, 0.8333, 0.3616], ["N", 1.0, 0.3333, 0.3616], ["H", 0.3333, 1.0, 0.34], ["H", 0.1667, 0.1667, 0.34], ["H", 0.3333, 0.5, 0.34], ["H", 0.5, 0.8333, 0.34], ["H", 0.6667, 0.6667, 0.34], ["H", 0.6667, 0.1667, 0.34], ["H", 0.8333, 0.5, 0.34], ["H", 0.0, 0.8333, 0.34], ["H", 1.0, 0.3333, 0.34], ["Ga", 0.0015, 0.5003, 0.0026], ["Ga", 0.1698, 0.8318, 0.0032], ["Ga", 0.9965, 0.9993, 0.0017], ["Ga", 0.1656, 0.3317, 0.0028], ["Ga", 0.3474, 0.6622, 0.0005], ["Ga", 0.3275, 0.1689, 0.0037], ["Ga", 0.5006, 0.5102, 0.9967], ["Ga", 0.6686, 0.8384, 0.9955], ["Ga", 0.4972, 0.0087, 0.0006], ["Ga", 0.6568, 0.348, 0.9945], ["Ga", 0.8315, 0.6621, 0.9972], ["Ga", 0.8291, 0.1687, 0.0028], ["N", 0.1741, 0.6641, 0.0133], ["N", 0.3298, 0.001, 0.0152], ["N", 0.1588, 0.162, 0.0158], ["N", 0.3312, 0.4932, 0.0159], ["N", 0.5041, 0.8427, 0.0121], ["N", 0.4928, 0.3311, 0.0147], ["N", 0.6728, 0.6757, 0.0118], ["N", 0.8308, 0.0016, 0.0135], ["N", 0.6639, 0.1759, 0.0125], ["N", 0.8316, 0.4991, 0.0126], ["N", 0.998, 0.8302, 0.0126], ["N", 0.9979, 0.3336, 0.0145], ["Ga", 0.1686, 0.6658, 0.0554], ["Ga", 0.3337, 0.0008, 0.0561], ["Ga", 0.1659, 0.1662, 0.0564], ["Ga", 0.3343, 0.499, 0.056], ["Ga", 0.5018, 0.8353, 0.0542], ["Ga", 0.5003, 0.334, 0.0549], ["Ga", 0.6673, 0.668, 0.0536], ["Ga", 0.8318, 0.999, 0.055], ["Ga", 0.6653, 0.1692, 0.0543], ["Ga", 0.8309, 0.4991, 0.0544], ["Ga", 0.9982, 0.832, 0.0548], ["Ga", 0.0, 0.3332, 0.0559], ["N", 0.0, 0.5, 0.0687], ["N", 0.1667, 0.8333, 0.0687], ["N", 0.0, 0.0, 0.0687], ["N", 0.1667, 0.3333, 0.0687], ["N", 0.3333, 0.6667, 0.0687], ["N", 0.3333, 0.1667, 0.0687], ["N", 0.5, 0.5, 0.0687], ["N", 0.6667, 0.8333, 0.0687], ["N", 0.5, 0.0, 0.0687], ["N", 0.6667, 0.3333, 0.0687], ["N", 0.8333, 0.6667, 0.0687], ["N", 0.8333, 0.1667, 0.0687], ["Ga", 0.0, 0.5, 0.1103], ["Ga", 0.1667, 0.8333, 0.1103], ["Ga", 0.0, 0.0, 0.1103], ["Ga", 0.1667, 0.3333, 0.1103], ["Ga", 0.3333, 0.6667, 0.1103], ["Ga", 0.3333, 0.1667, 0.1103], ["Ga", 0.5, 0.5, 0.1103], ["Ga", 0.6667, 0.8333, 0.1103], ["Ga", 0.5, 0.0, 0.1103], ["Ga", 0.6667, 0.3333, 0.1103], ["Ga", 0.8333, 0.6667, 0.1103], ["Ga", 0.8333, 0.1667, 0.1103], ["N", 0.1667, 0.6667, 0.1239], ["N", 0.3333, 1.0, 0.1239], ["N", 0.1667, 0.1667, 0.1239], ["N", 0.3333, 0.5, 0.1239], ["N", 0.5, 0.8333, 0.1239], ["N", 0.5, 0.3333, 0.1239], ["N", 0.6667, 0.6667, 0.1239], ["N", 0.8333, 1.0, 0.1239], ["N", 0.6667, 0.1667, 0.1239], ["N", 0.8333, 0.5, 0.1239], ["N", 0.0, 0.8333, 0.1239], ["N", 1.0, 0.3333, 0.1239], ["Ga", 0.1667, 0.6667, 0.1655], ["Ga", 0.3333, 1.0, 0.1655], ["Ga", 0.1667, 0.1667, 0.1655], ["Ga", 0.3333, 0.5, 0.1655], ["Ga", 0.5, 0.8333, 0.1655], ["Ga", 0.5, 0.3333, 0.1655], ["Ga", 0.6667, 0.6667, 0.1655], ["Ga", 0.8333, 1.0, 0.1655], ["Ga", 0.6667, 0.1667, 0.1655], ["Ga", 0.8333, 0.5, 0.1655], ["Ga", 0.0, 0.8333, 0.1655], ["Ga", 1.0, 0.3333, 0.1655], ["N", 0.0, 0.5, 0.1791], ["N", 0.1667, 0.8333, 0.1791], ["N", 0.0, 0.0, 0.1791], ["N", 0.1667, 0.3333, 0.1791], ["N", 0.3333, 0.6667, 0.1791], ["N", 0.3333, 0.1667, 0.1791], ["N", 0.5, 0.5, 0.1791], ["N", 0.6667, 0.8333, 0.1791], ["N", 0.5, 0.0, 0.1791], ["N", 0.6667, 0.3333, 0.1791], ["N", 0.8333, 0.6667, 0.1791], ["N", 0.8333, 0.1667, 0.1791], ["Ga", 0.0, 0.5, 0.2206], ["Ga", 0.1667, 0.8333, 0.2206], ["Ga", 0.0, 0.0, 0.2206], ["Ga", 0.1667, 0.3333, 0.2206], ["Ga", 0.3333, 0.6667, 0.2206], ["Ga", 0.3333, 0.1667, 0.2206], ["Ga", 0.5, 0.5, 0.2206], ["Ga", 0.6667, 0.8333, 0.2206], ["Ga", 0.5, 0.0, 0.2206], ["Ga", 0.6667, 0.3333, 0.2206], ["Ga", 0.8333, 0.6667, 0.2206], ["Ga", 0.8333, 0.1667, 0.2206], ["N", 0.1667, 0.6667, 0.2342], ["N", 0.3333, 1.0, 0.2342], ["N", 0.1667, 0.1667, 0.2342], ["N", 0.3333, 0.5, 0.2342], ["N", 0.5, 0.8333, 0.2342], ["N", 0.5, 0.3333, 0.2342], ["N", 0.6667, 0.6667, 0.2342], ["N", 0.8333, 1.0, 0.2342], ["N", 0.6667, 0.1667, 0.2342], ["N", 0.8333, 0.5, 0.2342], ["N", 0.0, 0.8333, 0.2342], ["N", 1.0, 0.3333, 0.2342], ["H", 0.3333, 1.0, 0.2559], ["H", 0.1667, 0.1667, 0.2559], ["H", 0.3333, 0.5, 0.2559], ["H", 0.5, 0.8333, 0.2559], ["H", 0.6667, 0.6667, 0.2559], ["H", 0.6667, 0.1667, 0.2559], ["H", 0.8333, 0.5, 0.2559], ["H", 0.0, 0.8333, 0.2559], ["H", 1.0, 0.3333, 0.2559], ["Al", 0.5303, 0.7166, 0.9398], ["Ge", 0.5454, 0.8517, 0.7935], ["O", 0.0343, 0.2995, 0.8655], ["O", 0.3834, 0.0189, 0.8146], ["O", 0.1242, 0.4243, 0.7157], ["O", 0.829, 0.1823, 0.9625], ["Al", 0.0499, 0.9449, 0.8421], ["Al", 0.0088, 0.2231, 0.8986], ["O", 0.1403, 0.7869, 0.7833], ["Al", 0.688, 0.5023, 0.9381], ["Al", 0.3274, 0.2648, 0.7645], ["O", 0.9519, 0.3318, 0.9146], ["Ge", 0.6023, 0.3537, 0.8655], ["Al", 0.8518, 0.4917, 0.6487], ["O", 0.0233, 0.5412, 0.6332], ["O", 0.1741, 0.2774, 0.7679], ["N", 0.7065, 0.3361, 0.9482], ["O", 0.2158, 0.8466, 0.6351], ["O", 0.9204, 0.147, 0.7318], ["Ge", 0.6068, 0.0623, 0.8774], ["O", 0.5155, 0.1171, 0.6762], ["O", 0.3042, 0.9383, 0.7348], ["Ge", 0.7907, 0.1302, 0.8186], ["Ge", 0.8151, 0.9819, 0.6514], ["Al", 0.6511, 0.8588, 0.7081], ["O", 0.9201, 0.5703, 0.7875], ["O", 0.3541, 0.2121, 0.7289], ["O", 0.6788, 0.8274, 0.6337], ["Al", 0.3406, 0.0717, 0.8819], ["N", 0.7892, 0.1248, 0.6399], ["Ge", 0.3642, 0.884, 0.8377], ["Ge", 0.1559, 0.1743, 0.9471], ["N", 0.4091, 0.9359, 0.8753], ["Ge", 0.8757, 0.3474, 0.9442], ["Ge", 0.5748, 0.6221, 0.7554], ["O", 0.6665, 0.5956, 0.7852], ["O", 0.1871, 0.8236, 0.9638], ["O", 0.8772, 0.0513, 0.9141], ["O", 0.6657, 0.3514, 0.776], ["Al", 0.873, 0.9074, 0.9342], ["O", 0.1542, 0.2134, 0.9119], ["Ge", 0.9919, 0.0681, 0.7104], ["N", 0.7148, 0.0331, 0.8529], ["O", 0.9047, 0.8128, 0.7703], ["N", 0.2095, 0.3043, 0.6364], ["O", 0.6618, 0.4506, 0.7173], ["Al", 0.3003, 0.735, 0.8954], ["Al", 0.1637, 0.1276, 0.6549], ["O", 0.6758, 0.4625, 0.8351], ["O", 0.6397, 0.7465, 0.8748], ["Ge", 0.9901, 0.3237, 0.739], ["O", 0.687, 0.0181, 0.7907], ["Al", 0.2435, 0.0412, 0.7159], ["O", 0.5519, 0.8276, 0.6783], ["Ge", 0.0952, 0.298, 0.7975], ["O", 0.4679, 0.0427, 0.9624], ["Al", 0.1856, 0.6824, 0.6465], ["O", 0.4092, 0.1133, 0.9168], ["O", 0.8725, 0.6462, 0.9568], ["Ge", 0.045, 0.6725, 0.8157], ["O", 0.9509, 0.7689, 0.8264], ["O", 0.2416, 0.5945, 0.8732], ["O", 0.3572, 0.5602, 0.6788], ["O", 0.4501, 0.4543, 0.7441], ["O", 0.2339, 0.0298, 0.6787], ["Ge", 0.7478, 0.887, 0.8522], ["O", 0.958, 0.6408, 0.7285], ["O", 0.9547, 0.1456, 0.8119], ["O", 0.0693, 0.9848, 0.7261], ["O", 0.1644, 0.3164, 0.9645], ["Al", 0.3501, 0.0216, 0.653], ["O", 0.1962, 0.4363, 0.8203], ["N", 0.4175, 0.3349, 0.8002], ["O", 0.8242, 0.9544, 0.6895], ["Al", 0.2982, 0.9502, 0.7778], ["O", 0.9214, 0.9558, 0.8603], ["Ge", 0.0577, 0.8405, 0.9007], ["O", 0.1191, 0.7185, 0.9108], ["O", 0.0915, 0.174, 0.6835], ["O", 0.5971, 0.4641, 0.9703], ["Al", 0.7497, 0.0415, 0.9377], ["O", 0.4277, 0.355, 0.6791], ["Al", 0.9825, 0.7185, 0.7612], ["Ge", 0.1187, 0.466, 0.8509], ["Al", 0.8354, 0.3816, 0.7821], ["Al", 0.4941, 0.7083, 0.6517], ["O", 0.9987, 0.3628, 0.776], ["Al", 0.2956, 0.0008, 0.9471], ["Ge", 0.2444, 0.5871, 0.7021], ["O", 0.5001, 0.7, 0.7756], ["O", 0.7192, 0.8197, 0.8177], ["Ge", 0.706, 0.6554, 0.8937], ["O", 0.6599, 0.7281, 0.727], ["O", 0.9804, 0.0087, 0.6366], ["O", 0.9991, 0.0166, 0.9612], ["O", 0.2822, 0.0957, 0.778], ["N", 0.8803, 0.7844, 0.9079], ["O", 0.7118, 0.3236, 0.6338], ["O", 0.6151, 0.6245, 0.9272], ["Al", 0.5671, 0.1629, 0.9345], ["O", 0.4165, 0.7507, 0.921], ["O", 0.2863, 0.1438, 0.964], ["Ge", 0.3443, 0.1732, 0.82], ["O", 0.4586, 0.806, 0.8263], ["O", 0.8161, 0.6155, 0.6352], ["O", 0.3407, 0.6874, 0.6325], ["O", 0.7906, 0.2818, 0.814], ["O", 0.3423, 0.6928, 0.7299], ["O", 0.1476, 0.9667, 0.9262], ["Ge", 0.8286, 0.481, 0.716], ["Ge", 0.3511, 0.4207, 0.6573], ["N", 0.6758, 0.4795, 0.8953], ["O", 0.292, 0.1164, 0.6313], ["Ge", 0.4223, 0.8732, 0.7356], ["O", 0.0117, 0.5072, 0.9611], ["O", 0.8634, 0.444, 0.6826], ["O", 0.4915, 0.5548, 0.6354], ["O", 0.4482, 0.6321, 0.9714], ["O", 0.5967, 0.9566, 0.7281], ["N", 0.7022, 0.8731, 0.954], ["O", 0.8485, 0.3601, 0.7395], ["O", 0.4928, 0.0297, 0.6291], ["O", 0.666, 0.2409, 0.8777], ["O", 0.1577, 0.9462, 0.8719], ["Ge", 0.6416, 0.149, 0.6505], ["Al", 0.8141, 0.7526, 0.8007], ["O", 0.167, 0.096, 0.8266], ["Ge", 0.6012, 0.4204, 0.8003], ["N", 0.4222, 0.2166, 0.8572], ["Al", 0.045, 0.6751, 0.9473], ["O", 0.6347, 0.0656, 0.9161], ["O", 0.1871, 0.7741, 0.8392], ["Al", 0.4842, 0.3696, 0.7139], ["O", 0.0057, 0.52, 0.8358], ["O", 0.1837, 0.676, 0.6827], ["O", 0.4214, 0.8866, 0.7736]]}, "definitions": "The barrier for holes is the channel's valence edge less the insulator's, and that for electrons is the insulator's conduction edge less the channel's. By our own rule, the glass's valence edge passes over one filled level for every 20 anions, which in oxides usually puts it 0.2 to 0.7 eV under the highest, and with nitrogen can put it further. Its conduction edge passes over up to as many empty levels that are spread over fewer than ten atoms.", "run_times": ["r²SCAN and HSE06 on the channel's crystal (4 atoms): 11 s on 16 vCPUs (Intel Xeon).", "melt, quench and vibrations of the glass with PET-MAD, 6 runs (123 atoms): 3,358 to 3,711 s each on 4 vCPUs (AMD EPYC).", "r²SCAN relaxation of the glass in the DFT code, 6 runs (123 atoms): 245 to 527 s each on 16 vCPUs (AMD EPYC, Intel Xeon).", "levels of the glass in the DFT code, once with HSE06 and twice with dielectric-dependent PBE0, 6 runs (123 atoms): 474 to 824 s each on 16 vCPUs (AMD EPYC, Intel Xeon).", "melt and quench of the insulator on the channel with PET-MAD, 10 runs (304 atoms): 665 to 2,648 s each on 16 vCPUs (AMD EPYC, Intel Xeon).", "r²SCAN relaxation of the stack in the DFT code, 10 runs (394 atoms): 432 to 2,229 s each on 16 vCPUs (AMD EPYC, Intel Xeon)."]}